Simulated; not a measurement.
{"formula": "YMg2", "space_group": "Pnma", "property": "optical response and colour of a metal", "method": {"name": "r²SCAN", "program": "dft", "known_error": "In our tests on 21 metals, its reflectance near 633 nm missed the measured one by 4 percentage points in the median, but by 19 to 28 in copper, TiN and AuAl₂, and in an earlier test by 38 in VN."}, "notes": ["The spectrum is that of independent particles, without local fields or spin–orbit coupling. The free electrons' damping isn't calculated, but taken as 0.1 eV. The transitions between bands are smeared by 0.1 eV, and their lifetimes, which would smooth peaks and dips, are left out.", "A reflectance is a flat surface's at normal incidence, and the colour is that of its mirror reflection in daylight. They and ε are means over polarisations. The film is free-standing and has that mean ε, and the sunlight is AM1.5G. The sphere is far smaller than the wavelength, and a value for a range is a mean over photon energy.", "The lowest plasmon is taken as the first energy at which ε₁ rises through zero with an ε₂ under 2, or under 5 if that zero is sharp. The strongest peak of energy loss can lie far higher. Over 8 eV ε₁ often grazes zero, so the plasmon can be many eV wide, and another zero could have counted. Its energy hasn't been tested against measurement."], "structure": {"cell": {"a": 6.428, "b": 5.109, "c": 9.434}, "sites": [["Y", "4c", 0.176, 0.25, 0.0779], ["Mg", "4c", 0.0399, 0.25, 0.7333], ["Mg", "4c", 0.1707, 0.25, 0.4116]], "relaxed_in": "r²SCAN", "starting_structure": "a calculated one from the Alexandria database"}, "values": {"unscreened_plasma_energy_of_free_electrons_eV": 3.13, "least_unscreened_plasma_energy_over_polarisations_eV": 3.06, "polarisation_of_plasmon_and_onset": "none, as they are those of the mean ε", "lowest_plasmon_eV": 11.28, "interband_onset_eV": null, "reflectance_percent": {"450 nm": 57, "550 nm": 57, "633 nm": 57, "650 nm": 58}, "permittivity_at_633_nm": {"ε1": -4.7, "ε2": 18}, "interband_ε2": {"0.5 eV": 61, "0.75 eV": 41, "1 eV": 37, "1.25 eV": 27, "1.5 eV": 20, "2 eV": 17, "3 eV": 9.3, "5 eV": 5.2}, "plasmonic_quality_−ε1/ε2_at_633_nm": 0.27, "colour_CIELAB": {"L*": 80, "a*": 0, "b*": 1, "C*": 1}, "sunlight_absorbed_by_an_opaque_piece_percent": 39, "daylight_through_a_10_nm_film_percent": 27, "width_of_hyperbolic_range_eV": 0.0, "absorption_of_a_small_sphere_in_water_um2_per_um3": {"400 to 700 nm": 20, "700 to 1350 nm": 5.9}, "mean_interband_ε2_from_800_to_2500_nm": 35}, "ground_state": {"method": "r²SCAN", "program": "dft", "energy_above_hull_meV_per_atom": 28, "magnetic_order": "none"}, "notes_on_the_results": {"notes": ["The free electrons' plasma energy is 3.13 eV (3.2 along a, 3.1 along b and 3.1 along c). With the transitions between bands, the lowest plasmon lies at 11.28 eV, where the mean ε₁ rises through zero and ε₂, with the free electrons' part, is 0.15.", "The mean ε₂ of the transitions between bands is already over 1 at 0.3 eV, the lowest energy that is looked at, so no onset is given. A clear window, in which it stays under 1 just above the plasmon, is looked for only where the plasmon lies under 5 eV.", "At 633 nm, depending on the polarisation, it reflects 57% along a, 55% along b and 60% along c, a contrast of 5 points.", "The absorption of a small sphere of it in water has no strong, clear peak between 0.5 and 5 eV, but rises to 104 μm² per μm³ by 5 eV. The sphere's plasmon needs ε₁ near −3.5 and a small ε₂.", "From 0.87 eV to 0.92 eV, ε₁ is negative for one polarisation and positive for another. But to count as hyperbolic it has to be larger in size than ε₂ in both, and no such range is 0.05 eV wide. Within that stretch it comes nearest at 0.88 eV, where ε is −12 + 46i along a, 0.41 + 39i along b and −7.1 + 42i along c.", "The remaining notes are on the crystal's structure and ground state.", "The crystal lies 28 meV per atom above another structure of this formula, a measured one (COD 1538856) in space group P6_3/mmc."]}, "run_times": {"this_property": ["r²SCAN single point with independent-particle optics (12 atoms, 210 k-points, 105-point k-mesh for the optics, 170 bands, k·p interpolation between the k-points): 52 s on 4 vCPUs (AMD EPYC)."]}}